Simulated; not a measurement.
{"formula": "MgZnSe2", "space_group": "R3m", "property": "surface energy and band edges", "of": {"face": "(0 1 -1 5)", "terminations": ["Mg, with Se at 0.29 Å beneath it as cut", "Se, with Zn at 0.37 Å beneath it as cut"]}, "method": {"name": "r²SCAN+rVV10 on a slab", "program": "dft"}, "notes": ["The cut breaks 5.5 Zn–Se (2.44 to 2.48 Å) and 2.7 Mg–Se (2.53 Å) bonds per nm², for the two new faces together.", "The slab's two sides differ, so its energy and stress are their means, and any pair of numbers is in the order of the terminations.", "The slab is bare and stoichiometric. A learned potential (PET-OMat) chose its cut.", "The remaining notes are on the crystal's structure and ground state.", "The gap in r²SCAN+rVV10 is typically 20 to 30% too narrow, by our tests."], "caution": "Some of these results are doubtful; see the notes after them.", "structure": {"cell": {"a": 4.084, "c": 20.106}, "sites": [["Mg", "3a", 0, 0, 0], ["Zn", "3a", 0, 0, 0.5001], ["Se", "3a", 0, 0, 0.1279], ["Se", "3a", 0, 0, 0.6216]], "relaxed_in": "r²SCAN+rVV10", "starting_structure": "a calculated one from the Alexandria database", "slab": {"atoms": 32, "thickness_A": 21.2, "surface_cell": {"a": 4.08, "b": 9.16, "gamma": 77.1}}}, "values": {"mean_surface_energy_J_per_m2": null, "ionisation_energy_eV": null, "electron_affinity_eV": null}, "ground_state": {"method": "r²SCAN+rVV10", "program": "dft", "energy_above_hull_meV_per_atom": 32, "magnetic_order": "none"}, "notes_on_the_results": {"notes": ["As cut, the slab has an electric field inside, from a polar cut or from charge that passes between its sides, and it wasn't relaxed. Another termination of this face needn't have one. Such a field tilts a slab's levels, and makes its energy depend on its thickness. So its figures are unreliable, and none is given as a value.", "The remaining notes are on the crystal's structure and ground state.", "Another structure of this formula, one from Alexandria in space group Pna2_1, lies 8 meV per atom below the crystal."], "on_the_method": {"known_error": "None applies, since it gives no value."}}, "run_times": {"this_property": ["The learned potential PET-OMat, first guess at the structure, which DFT may not use (4 atoms): 12 s on 4 vCPUs (Intel Xeon).", "The learned potential PET-OMat, screening and relaxations of candidate slabs, 4 runs (at most 128 atoms): from 29 s (1 face) to 2.5 min (12 faces) on 16 vCPUs, summing to 5.3 min.", "r²SCAN+rVV10 relaxation in a fixed cell, 6 runs (cell with vacuum): from 19 s (40 atoms, 4 k-points, 5 steps) to 1.8 min (56 atoms, 4 k-points, 8 steps) on 16 vCPUs, summing to 5.3 min.", "r²SCAN+rVV10 single point, 13 runs (cell with vacuum): from 10 s (40 atoms, 4 k-points) to 2.7 min (32 atoms, 84 k-points) on 16 vCPUs, summing to 11 min.", "r²SCAN+rVV10 single point, 7 runs: from 11 s (4 atoms, 120 k-points) to 3.0 min (4 atoms, 2,100 k-points) on 4 vCPUs (Intel Xeon), summing to 6.1 min.", "r²SCAN+rVV10 single point with band energies, 3 runs (cell with vacuum): from 63 s (40 atoms, 9 k-points, bands at 20 k-points) to 80 s (56 atoms, 9 k-points, bands at 20 k-points) on 16 vCPUs, summing to 3.5 min.", "r²SCAN+rVV10 single point with band energies, 2 runs (4 atoms, bands at 1 k-point): 5 s (64 k-points) and 6 s (108 k-points) on 4 vCPUs (Intel Xeon).", "HSE06 single point, 4 runs: from 18 s (4 atoms, 108 k-points) to 2.1 min (40 atoms, 4 k-points, cell with vacuum) on 16 vCPUs, summing to 5.0 min.", "Together these used 8.6 vCPU-hours.", "These runs were for 5 cuts of its faces together."]}}